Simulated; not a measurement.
{"title": "Cl* → Cl(g), at a surface Si atom on otherwise H-covered 4H-SiC(11-20)", "sort": "desorption of a radical", "process": "epitaxy on 4H-SiC from the vapour, or its doping, pretreatment or contamination", "equation": "Cl* → Cl(g)", "surface": "H-covered 4H-SiC(11-20): the unreconstructed a-plane. Each dangling bond bears H, except at the reacting site. The site is two bonded surface atoms (Si and C), of which the first bears Cl and the second H. The step takes place at the first of those two atoms. In the equation, * marks a group on the surface.", "series": [{"series": "desorption of a radical, as the reaction changes (crystal: 4H-SiC; face: (11-20); cover of the other sites: H; other atom's group: H; at a surface Si atom)", "what_changes": "the reaction", "here": "Cl* → Cl(g)"}, {"series": "desorption of a radical, as the face changes (reaction: Cl* → Cl(g); crystal: 4H-SiC; cover of the other sites: H; other atom's group: H)", "what_changes": "the face", "here": "(11-20), at a surface Si atom"}], "method": {"slab": "The slab has 5 atomic layers, and was built at the bulk's r²SCAN+rVV10 lattice constants. Its lowest layer is held, as is the underside's ending of H. The top's reconstruction and cover were chosen, and weren't tested against others. For this record DFT relaxed all but the 32 held atoms of the slab's 112 (Si₄₀C₄₀H₃₁Cl), in a periodic cell of 10.65 by 10.07 Å at 90° (1.07 nm²) that is 22.5 Å high.", "dft": "Plane-wave PAW DFT in our DFT code, with a cutoff of 510 eV (around which the plane waves fade out), a 2×2 mesh of k-points shifted from Γ by 0.5 and 0.5 of a step, Gaussian smearing of 0.02 eV and a dipole correction. Each gas is one molecule in a box, at the same cutoff. Structures were converged on r²SCAN+rVV10's own forces, to 0.03 eV/Å unless a doubt says otherwise, by our optimiser, in which a learned potential only chooses the next point. Each energy is then a single point with a search for lower electronic states, magnetic ones included. The values in HSE06-D3(BJ), rev-vdW-DF2, RPBE and ωB97M-V are such single points on r²SCAN+rVV10's structures, and not those methods' own minima or saddles. RPBE has no dispersion term, so can put a state that dispersion binds, as it does a large adsorbed molecule, far too high.", "search": "Where a state's sites or forms were searched, that was done with the potential PET-MAD (PET-MAD-S 1.6, learned from r²SCAN without spin), with D3(BJ) added. DFT relaxed the lowest few, and its lowest is given, passing over any that were seen to have split or swapped atoms. A lower form may exist."}, "known_errors": ["Too few measurements were found to check this sort of step. Against the measured barrier to methyl's desorption from GaAs(001), whose face and coverage needn't be ours, r²SCAN+rVV10 was 0.37 eV too low (19% of its size). On the same structures the error was 0.26 eV (13%) in HSE06-D3(BJ), 0.36 eV (18%) in rev-vdW-DF2, 0.74 eV (38%) in RPBE.", "On our structures, mostly of non-metals, VASP's single points repeated 133 of r²SCAN+rVV10's barriers to 0.008 eV on average (1% of their mean size), and 159 reaction energies to 0.012 eV (1%). A finer k-mesh moved such values by under 0.01 eV on average (under 1%), and by 0.17 eV at most.", "Energies are electronic ones, extrapolated to no smearing, with no zero-point, thermal or entropy terms and no spin–orbit coupling. They hold for this slab and coverage, and the slab's size wasn't varied for this case."], "values": [{"quantity": "desorption energy", "definition": "The energy that it takes to break the Si–Cl bond and carry the radical to the gas, with the surface relaxed before and after. No path between the two was calculated.", "eV": {"r²SCAN+rVV10": 4.85, "HSE06-D3(BJ)": 4.95, "rev-vdW-DF2": 4.79, "RPBE": 4.25, "ωB97M-V": 5.09}, "agreement": "The slab's 4 methods with dispersion agree on the sign, and span 0.30 eV, or 6% of r²SCAN+rVV10's value. RPBE, without dispersion, has the same sign as r²SCAN+rVV10."}], "states": {"about": "All of these are r²SCAN+rVV10's, unless a key names another method. An atom's number is its place in the cell, and a bonded neighbour is any atom within about 1.3 times the sum of the covalent radii, which at a saddle can be a mere contact. Atoms' moments are Hirshfeld's. A slab's gap and edges are those of the whole thin slab at its k-points, surface states and underside included, so they aren't the material's own. Those points omit Γ, so they can overstate even the slab's gap, and serve only to compare states. The dipole is the whole cell's, and is positive where its positive end is on top.", "each": [{"state": "the surface before", "formula": "Si₄₀C₄₀H₃₁Cl", "forms_relaxed_by_dft": 2, "bonded_neighbours_Å": {"Si9": "C8 1.85, C11 1.86, C23 1.87, Cl112 2.10", "Cl112": "Si9 2.10"}, "bader_charges_e": {"Si9": 2.92, "Cl112": -0.79}, "gap_eV": {"r²SCAN+rVV10": 3.95, "HSE06-D3(BJ)": 4.55}, "band_edges_from_the_vacuum_eV": {"r²SCAN+rVV10": {"highest_filled": -5.85, "lowest_empty": -1.9}, "HSE06-D3(BJ)": {"highest_filled": -6.25, "lowest_empty": -1.7}}, "dipole_e_Å": -0.15, "positions_Å": "C8 6.20 4.39 13.31; Si9 4.48 5.08 13.33; C11 4.47 6.93 13.31; C23 3.55 4.40 11.85; Cl112 3.71 4.57 15.22"}, {"state": "the surface after", "formula": "Si₄₀C₄₀H₃₁", "forms_relaxed_by_dft": 2, "bonded_neighbours_Å": {"Si9": "C8 1.87, C11 1.88, C23 1.88"}, "bader_charges_e": {"Si9": 2.15}, "moments_muB": {"cell": 1.0, "Si9": 0.6}, "gap_eV": {"r²SCAN+rVV10": 1.9, "HSE06-D3(BJ)": 2.34}, "band_edges_from_the_vacuum_eV": {"r²SCAN+rVV10": {"highest_filled": -4.56, "lowest_empty": -2.66}, "HSE06-D3(BJ)": {"highest_filled": -4.84, "lowest_empty": -2.5}}, "dipole_e_Å": -0.01, "positions_Å": "C8 6.19 4.38 13.32; Si9 4.44 5.05 13.33; C11 4.45 6.93 13.32; C23 3.55 4.40 11.81"}, {"state": "Cl in the gas", "formula": "Cl", "bonded_neighbours_Å": {"Cl1": "none"}, "bader_charges_e": {"Cl1": 0.0}, "moments_muB": {"molecule": 1.0, "Cl1": 1.0}}]}, "run_times": ["relaxations with the learned potential PET-MAD and D3(BJ), 2 runs (111 to 112 atoms): 22 to 28 s each on 8 vCPUs (AMD EPYC, Intel Xeon).", "r²SCAN+rVV10 relaxation in our DFT code, with the learned potential PET-MAD choosing the steps, 4 runs (111 to 112 atoms): 77 to 171 s each on 16 vCPUs (AMD EPYC, AMD EPYC 9755, Intel Xeon).", "r²SCAN+rVV10 single point in our DFT code, with a search for lower electronic states, 4 runs (111 to 112 atoms): 60 to 97 s each on 16 vCPUs (AMD EPYC, Intel Xeon).", "rev-vdW-DF2 single point in our DFT code, with a search for lower electronic states, 2 runs (111 to 112 atoms): 48 to 53 s each on 16 vCPUs (AMD EPYC).", "RPBE single point in our DFT code, with a search for lower electronic states, 2 runs (111 to 112 atoms): 32 to 42 s each on 16 vCPUs (AMD EPYC).", "HSE06-D3(BJ) single point in our DFT code, with a search for lower electronic states, 2 runs (111 to 112 atoms): 213 to 294 s each on 16 vCPUs (AMD EPYC).", "ωB97M-V single point in our DFT code, with a search for lower electronic states, 2 runs (111 to 112 atoms): 819 to 930 s each on 16 vCPUs (AMD EPYC).", "r²SCAN+rVV10 relaxation of a molecule in our DFT code, with the learned potential PET-MAD choosing the steps (1 atoms): 79 s on 8 vCPUs (AMD EPYC).", "r²SCAN+rVV10 single point of a molecule in our DFT code, with a search for lower electronic states (1 atoms): 112 s on 8 vCPUs (AMD EPYC).", "rev-vdW-DF2 single point of a molecule in our DFT code, with a search for lower electronic states (1 atoms): 89 s on 8 vCPUs (AMD EPYC).", "RPBE single point of a molecule in our DFT code, with a search for lower electronic states (1 atoms): 29 s on 8 vCPUs (AMD EPYC).", "HSE06-D3(BJ) single point of a molecule in our DFT code, with a search for lower electronic states (1 atoms): 28 s on 8 vCPUs (AMD EPYC).", "ωB97M-V single point of a molecule in our DFT code, with a search for lower electronic states (1 atoms): 81 s on 8 vCPUs (AMD EPYC)."]}